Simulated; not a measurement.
{"material": "amorphous Hf₀.₇Al₀.₃O₁.₅₉N₀.₁₈ on SiGe", "family": "amorphous insulators on silicon, germanium and other cubic channels", "design": {"channel": "SiGe", "host": "Hf", "guest": "Al", "share": 0.3, "nitrogen": 0.1}, "what": "one periodic stack of amorphous Hf₀.₇Al₀.₃O₁.₅₉N₀.₁₈ and SiGe(001), with two interfaces", "formula": "Al13Hf31Ge44N9O84Si44", "method": "A stack is periodic, with two abrupt interfaces on SiGe(001), and has no native oxide, interlayer, hydrogen or fixed charge. The insulator has just enough extra anions to take the electrons of the faces' cut bonds. The channel is an unstrained, ordered cell of eight atoms, and not a random alloy. The insulator was melted and quenched between the faces by the learned potential PET-MAD, with every mass set to 25 u, under restraints that keep the channel whole, its back bonds free of anions, the anions apart and the film unpolarised. Then r²SCAN relaxed it for up to about eight steps at one k-point, with the channel's inner planes held, and lined up the two sides by the potentials at their atoms. The insulator's edges are medians over 6 cells of the glass alone, which PET-MAD quenched and r²SCAN relaxed. They are from PBE0 with 1/ε∞ of exact exchange, in one snapshot of PET-MAD's zero-point and 300 K vibrations. The channel's edges are HSE06's at r²SCAN's lattice, with the valence edge raised as spin–orbit coupling raises r²SCAN's. The code is our DFT code, but for the channel's lattice and spin–orbit shift and the glass's ε∞, which are VASP's.", "check_against_measurements": {"summary": "This method failed its check, against internal photoemission from one group on 12 channels and photoemission from seven groups on silicon. Between channels, a change in the insulator's conduction edge over the channel's valence edge was 0.68 eV off (root mean square), where 0.5 was allowed and predicting no change gives 0.70. A change of insulator was 0.69 eV off for electrons, against 0.64, and 0.87 for holes, against 0.92. Without silica, both were about twice as far off as predicting no change. Against internal photoemission, the conduction edges of insulators other than silica lay 0.5 eV too low on silicon, on average, and 0.5 eV too high on germanium. Barriers for holes were 0.7 eV too high on average, and Al₂O₃'s and HfO₂'s on silicon 0.9 to 2.3 eV too high. Nine of the alloy channels weren't compared, SiGe among them. The channel's gap, which the barrier for electrons subtracts, is unchecked, as are the density, the permittivity and the bonds.", "properties": {}}, "caveats": ["The potential feels no long-range field, and it sets where the ions near the interface end up, and so the interface's dipole. Melting eight pairs again in r²SCAN moved their mean barriers by up to 0.7 eV, and the standard errors leave that out.", "A stack has a gap if r²SCAN gives it over 0.3 eV at its one k-point. The others are averaged in, and the mean is unsound if they are the majority.", "By our own rule, a cell is partly crystallised if its cations' strongest Bragg peak is over half a perfect crystal's. Glassy ones have 0.15 to 0.4 of it, and some lie between.", "The hybrid's gaps of these glasses can miss those of real films by about 2 eV either way. Silica's is 9.9 eV against a measured 8.9 (Afanas'ev and Stesmans, 2000)."], "this_stack": {"electron_barrier_ev": 1.948, "hole_barrier_ev": 2.635, "r2scan_gap_at_one_k_point_ev": 1.072}, "mean_of_all_stacks": {"electron_barrier_ev": 1.934, "hole_barrier_ev": 2.651, "percent_with_a_gap": 100.0}, "partly_crystallised": false, "strongest_bragg_peak_of_the_cations": 0.39, "mean_atom_of_the_channel_faces": {"bonds_to_insulator_anions": 2.0, "bonds_to_insulator_cations": 0.0, "bonds_along_the_face": 0.0, "share_with_under_four_bonds": 0.0}, "largest_force_left_ev_angstrom": 1.238, "quench_ps": 13.8, "structure_from_learned_potential": {"lattice_angstrom": [[11.106, 0.0, 0.0], [0.0, 11.106, 0.0], [0.0, 0.0, 30.534]], "sites_fractional": [["Si", 0.0313, 0.0343, 0.4488], ["Ge", 0.2329, 0.2443, 0.4539], ["Si", 0.0074, 0.5058, 0.4585], ["Ge", 0.2069, 0.7143, 0.4606], ["Si", 0.5183, 0.0182, 0.4515], ["Ge", 0.7287, 0.2247, 0.4585], ["Si", 0.5299, 0.5245, 0.459], ["Ge", 0.7258, 0.7465, 0.4574], ["Si", 0.1165, 0.3809, 0.4091], ["Ge", 0.3818, 0.1341, 0.4097], ["Si", 0.1246, 0.8745, 0.4109], ["Ge", 0.377, 0.6246, 0.4153], ["Si", 0.6215, 0.3766, 0.4132], ["Ge", 0.8825, 0.1345, 0.4077], ["Si", 0.6172, 0.8776, 0.4072], ["Ge", 0.88, 0.6291, 0.4136], ["Si", 0.0039, 0.2565, 0.3623], ["Ge", 0.2527, 0.001, 0.3654], ["Si", 0.0023, 0.7515, 0.3652], ["Ge", 0.25, 0.5021, 0.3658], ["Si", 0.5053, 0.2553, 0.3643], ["Ge", 0.7505, 0.0019, 0.3644], ["Si", 0.4977, 0.7474, 0.3648], ["Ge", 0.7493, 0.5022, 0.3668], ["Si", 0.1223, 0.125, 0.3183], ["Ge", 0.3778, 0.375, 0.3183], ["Si", 0.1223, 0.625, 0.3183], ["Ge", 0.3778, 0.875, 0.3183], ["Si", 0.6223, 0.125, 0.3183], ["Ge", 0.8778, 0.375, 0.3183], ["Si", 0.6223, 0.625, 0.3183], ["Ge", 0.8778, 0.875, 0.3183], ["Si", 0.0027, 0.0, 0.2728], ["Ge", 0.2472, 0.25, 0.2728], ["Si", 0.0027, 0.5, 0.2728], ["Ge", 0.2472, 0.75, 0.2728], ["Si", 0.5027, 0.0, 0.2728], ["Ge", 0.7472, 0.25, 0.2728], ["Si", 0.5027, 0.5, 0.2728], ["Ge", 0.7472, 0.75, 0.2728], ["Si", 0.1223, 0.375, 0.2273], ["Ge", 0.3778, 0.125, 0.2273], ["Si", 0.1223, 0.875, 0.2273], ["Ge", 0.3778, 0.625, 0.2273], ["Si", 0.6223, 0.375, 0.2273], ["Ge", 0.8778, 0.125, 0.2273], ["Si", 0.6223, 0.875, 0.2273], ["Ge", 0.8778, 0.625, 0.2273], ["Si", 0.0027, 0.25, 0.1819], ["Ge", 0.2472, 0.0, 0.1819], ["Si", 0.0027, 0.75, 0.1819], ["Ge", 0.2472, 0.5, 0.1819], ["Si", 0.5027, 0.25, 0.1819], ["Ge", 0.7472, 0.0, 0.1819], ["Si", 0.5027, 0.75, 0.1819], ["Ge", 0.7472, 0.5, 0.1819], ["Si", 0.1223, 0.125, 0.1364], ["Ge", 0.3778, 0.375, 0.1364], ["Si", 0.1223, 0.625, 0.1364], ["Ge", 0.3778, 0.875, 0.1364], ["Si", 0.6223, 0.125, 0.1364], ["Ge", 0.8778, 0.375, 0.1364], ["Si", 0.6223, 0.625, 0.1364], ["Ge", 0.8778, 0.875, 0.1364], ["Si", 0.0032, 0.9991, 0.0898], ["Ge", 0.2528, 0.2478, 0.0895], ["Si", 0.0048, 0.4996, 0.0892], ["Ge", 0.2518, 0.7468, 0.0923], ["Si", 0.4999, 0.0025, 0.0913], ["Ge", 0.7548, 0.2447, 0.0912], ["Si", 0.5031, 0.4972, 0.0912], ["Ge", 0.7567, 0.7473, 0.0908], ["Si", 0.125, 0.3704, 0.0441], ["Ge", 0.3885, 0.1303, 0.0419], ["Si", 0.1316, 0.8722, 0.0478], ["Ge", 0.3809, 0.6255, 0.0457], ["Si", 0.6285, 0.3716, 0.0489], ["Ge", 0.8873, 0.1291, 0.0425], ["Si", 0.6299, 0.8811, 0.0504], ["Ge", 0.8951, 0.6341, 0.0417], ["Si", 0.0315, 0.2303, 0.9958], ["Ge", 0.2378, 0.0115, 0.0008], ["Si", 0.0455, 0.7425, 0.9962], ["Ge", 0.2351, 0.5172, 0.9996], ["Si", 0.5397, 0.2363, 0.9994], ["Ge", 0.7402, 0.0133, 0.0004], ["Si", 0.5334, 0.7339, 0.0089], ["Ge", 0.7399, 0.5144, 0.0061], ["Hf", 0.0967, 0.6886, 0.6787], ["Hf", 0.9154, 0.2499, 0.7565], ["Al", 0.6207, 0.6092, 0.878], ["O", 0.6528, 0.0893, 0.7224], ["Hf", 0.3105, 0.4866, 0.632], ["O", 0.4061, 0.1657, 0.6752], ["O", 0.4136, 0.7284, 0.727], ["O", 0.9168, 0.67, 0.7643], ["O", 0.1929, 0.3527, 0.663], ["O", 0.6329, 0.1324, 0.9841], ["N", 0.0789, 0.0255, 0.8799], ["O", 0.3424, 0.9568, 0.5882], ["Hf", 0.6096, 0.5061, 0.7099], ["Al", 0.8553, 0.2037, 0.8472], ["Hf", 0.7446, 0.0195, 0.7718], ["Al", 0.861, 0.656, 0.8885], ["Hf", 0.5485, 0.2266, 0.7163], ["O", 0.7781, 0.7515, 0.6072], ["O", 0.6189, 0.6815, 0.6858], ["O", 0.2193, 0.3792, 0.7563], ["Hf", 0.091, 0.0588, 0.8143], ["O", 0.9689, 0.5406, 0.9059], ["Hf", 0.6552, 0.8606, 0.5745], ["O", 0.9957, 0.2199, 0.8163], ["Hf", 0.4027, 0.8306, 0.9029], ["O", 0.3489, 0.98, 0.8678], ["O", 0.2388, 0.1584, 0.8172], ["O", 0.6301, 0.6232, 0.4756], ["Hf", 0.2836, 0.8625, 0.7434], ["O", 0.1194, 0.859, 0.7065], ["O", 0.2792, 0.9478, 0.9475], ["O", 0.5954, 0.4621, 0.8631], ["O", 0.0995, 0.7486, 0.615], ["O", 0.6287, 0.0981, 0.4722], ["Al", 0.1803, 0.7496, 0.8268], ["Hf", 0.9559, 0.8628, 0.6133], ["O", 0.9419, 0.9853, 0.4851], ["O", 0.1341, 0.1215, 0.4691], ["O", 0.8381, 0.9758, 0.574], ["O", 0.5089, 0.8018, 0.9611], ["O", 0.774, 0.46, 0.9544], ["O", 0.9321, 0.7885, 0.8743], ["O", 0.4292, 0.2597, 0.8538], ["Hf", 0.7345, 0.8241, 0.6746], ["O", 0.3883, 0.9808, 0.7691], ["O", 0.15, 0.889, 0.7998], ["O", 0.9524, 0.5458, 0.568], ["O", 0.4697, 0.5941, 0.6257], ["O", 0.7699, 0.2078, 0.7963], ["Hf", 0.0981, 0.6506, 0.5537], ["O", 0.1151, 0.1127, 0.9835], ["O", 0.7597, 0.493, 0.6727], ["O", 0.0156, 0.8316, 0.9568], ["O", 0.2422, 0.7613, 0.518], ["Al", 0.4059, 0.3421, 0.5317], ["Hf", 0.4555, 0.7434, 0.6644], ["O", 0.7193, 0.6921, 0.916], ["N", 0.7805, 0.9306, 0.9517], ["O", 0.625, 0.3559, 0.7536], ["O", 0.8521, 0.963, 0.6639], ["O", 0.292, 0.7218, 0.7886], ["N", 0.6524, 0.5824, 0.7694], ["O", 0.6032, 0.3325, 0.6682], ["O", 0.7483, 0.8254, 0.5104], ["O", 0.4835, 0.3112, 0.9591], ["Hf", 0.0117, 0.5293, 0.7751], ["O", 0.4828, 0.4749, 0.5071], ["N", 0.7111, 0.4774, 0.5842], ["O", 0.0414, 0.0169, 0.6271], ["O", 0.7313, 0.8776, 0.8206], ["O", 0.3991, 0.4943, 0.7965], ["Hf", 0.3845, 0.8561, 0.5383], ["Hf", 0.869, 0.374, 0.5505], ["O", 0.9107, 0.7335, 0.6672], ["O", 0.7272, 0.2151, 0.6017], ["O", 0.998, 0.3948, 0.7277], ["Hf", 0.4152, 0.089, 0.8178], ["O", 0.3602, 0.9057, 0.677], ["Hf", 0.859, 0.5764, 0.626], ["O", 0.0992, 0.606, 0.831], ["N", 0.101, 0.6041, 0.4847], ["O", 0.2708, 0.4763, 0.9437], ["N", 0.9281, 0.0489, 0.76], ["Al", 0.6771, 0.9827, 0.8596], ["O", 0.4908, 0.6966, 0.8788], ["O", 0.0193, 0.5309, 0.6575], ["O", 0.1676, 0.1054, 0.7274], ["O", 0.4169, 0.4175, 0.5831], ["O", 0.5961, 0.0641, 0.8199], ["O", 0.8913, 0.3663, 0.625], ["O", 0.625, 0.6267, 0.9958], ["Hf", 0.1548, 0.5648, 0.8959], ["O", 0.8173, 0.0591, 0.8699], ["O", 0.134, 0.634, 0.9749], ["Al", 0.2282, 0.0476, 0.9033], ["Hf", 0.0148, 0.0285, 0.6997], ["O", 0.9663, 0.2299, 0.5648], ["Al", 0.8877, 0.3976, 0.9235], ["O", 0.423, 0.4711, 0.7021], ["Al", 0.0162, 0.3686, 0.6693], ["O", 0.275, 0.6439, 0.6667], ["O", 0.2366, 0.7303, 0.8833], ["Hf", 0.9036, 0.1468, 0.6159], ["N", 0.9585, 0.202, 0.6818], ["Al", 0.8834, 0.901, 0.5246], ["Hf", 0.3147, 0.3482, 0.8108], ["O", 0.4405, 0.9466, 0.4878], ["Hf", 0.4463, 0.0132, 0.635], ["O", 0.2731, 0.1896, 0.9214], ["Al", 0.6601, 0.8309, 0.9353], ["O", 0.9269, 0.4215, 0.4907], ["O", 0.1429, 0.6029, 0.7364], ["O", 0.985, 0.8036, 0.5488], ["O", 0.8295, 0.3277, 0.8783], ["O", 0.7467, 0.2535, 0.5167], ["Hf", 0.5471, 0.5535, 0.5682], ["O", 0.5031, 0.229, 0.5393], ["O", 0.5848, 0.0251, 0.5715], ["Hf", 0.6942, 0.4366, 0.8091], ["N", 0.5213, 0.7447, 0.5562], ["O", 0.4065, 0.2307, 0.7616], ["O", 0.2383, 0.4221, 0.8666], ["Hf", 0.939, 0.9329, 0.9094], ["Al", 0.7211, 0.3634, 0.6311], ["Hf", 0.3238, 0.5729, 0.7463], ["O", 0.8727, 0.4215, 0.7938], ["O", 0.7354, 0.8542, 0.7389], ["O", 0.2122, 0.5445, 0.5844], ["Hf", 0.7589, 0.7198, 0.7855], ["N", 0.5806, 0.8829, 0.6413], ["O", 0.7664, 0.6128, 0.8439], ["O", 0.5767, 0.9165, 0.896], ["Hf", 0.3649, 0.3276, 0.9111], ["Hf", 0.2631, 0.2457, 0.7123], ["O", 0.9858, 0.3062, 0.9541], ["O", 0.2772, 0.313, 0.5026], ["Al", 0.6376, 0.1705, 0.5535]]}, "structure_after_r2scan": {"lattice_angstrom": [[11.106, 0.0, 0.0], [0.0, 11.106, 0.0], [0.0, 0.0, 30.534]], "sites_fractional": [["Si", 0.0323, 0.0328, 0.448], ["Ge", 0.2334, 0.2446, 0.4528], ["Si", 0.006, 0.505, 0.4559], ["Ge", 0.2058, 0.7117, 0.4587], ["Si", 0.5191, 0.0161, 0.4492], ["Ge", 0.7293, 0.222, 0.4558], ["Si", 0.5298, 0.5236, 0.4566], ["Ge", 0.725, 0.7452, 0.4541], ["Si", 0.1167, 0.3787, 0.4084], ["Ge", 0.3807, 0.1337, 0.4092], ["Si", 0.1237, 0.8719, 0.4105], ["Ge", 0.376, 0.6245, 0.4147], ["Si", 0.6215, 0.3735, 0.4122], ["Ge", 0.8832, 0.1329, 0.407], ["Si", 0.6168, 0.8754, 0.4054], ["Ge", 0.8788, 0.6293, 0.4122], ["Si", 0.0031, 0.2556, 0.3616], ["Ge", 0.2516, 0.9992, 0.3651], ["Si", 0.0014, 0.7513, 0.3642], ["Ge", 0.2494, 0.5006, 0.3649], ["Si", 0.5037, 0.2538, 0.3634], ["Ge", 0.7505, 0.0011, 0.3635], ["Si", 0.4962, 0.7464, 0.3637], ["Ge", 0.7484, 0.501, 0.3658], ["Si", 0.1223, 0.125, 0.3183], ["Ge", 0.3778, 0.375, 0.3183], ["Si", 0.1223, 0.625, 0.3183], ["Ge", 0.3778, 0.875, 0.3183], ["Si", 0.6223, 0.125, 0.3183], ["Ge", 0.8778, 0.375, 0.3183], ["Si", 0.6223, 0.625, 0.3183], ["Ge", 0.8778, 0.875, 0.3183], ["Si", 0.0027, 0.0, 0.2728], ["Ge", 0.2472, 0.25, 0.2728], ["Si", 0.0027, 0.5, 0.2728], ["Ge", 0.2472, 0.75, 0.2728], ["Si", 0.5027, 0.0, 0.2728], ["Ge", 0.7472, 0.25, 0.2728], ["Si", 0.5027, 0.5, 0.2728], ["Ge", 0.7472, 0.75, 0.2728], ["Si", 0.1223, 0.375, 0.2273], ["Ge", 0.3778, 0.125, 0.2273], ["Si", 0.1223, 0.875, 0.2273], ["Ge", 0.3778, 0.625, 0.2273], ["Si", 0.6223, 0.375, 0.2273], ["Ge", 0.8778, 0.125, 0.2273], ["Si", 0.6223, 0.875, 0.2273], ["Ge", 0.8778, 0.625, 0.2273], ["Si", 0.0027, 0.25, 0.1819], ["Ge", 0.2472, 0.0, 0.1819], ["Si", 0.0027, 0.75, 0.1819], ["Ge", 0.2472, 0.5, 0.1819], ["Si", 0.5027, 0.25, 0.1819], ["Ge", 0.7472, 0.0, 0.1819], ["Si", 0.5027, 0.75, 0.1819], ["Ge", 0.7472, 0.5, 0.1819], ["Si", 0.1223, 0.125, 0.1364], ["Ge", 0.3778, 0.375, 0.1364], ["Si", 0.1223, 0.625, 0.1364], ["Ge", 0.3778, 0.875, 0.1364], ["Si", 0.6223, 0.125, 0.1364], ["Ge", 0.8778, 0.375, 0.1364], ["Si", 0.6223, 0.625, 0.1364], ["Ge", 0.8778, 0.875, 0.1364], ["Si", 0.9997, 0.0009, 0.0899], ["Ge", 0.2509, 0.2498, 0.0892], ["Si", 0.0031, 0.5005, 0.0892], ["Ge", 0.2505, 0.7476, 0.0923], ["Si", 0.4976, 0.0041, 0.0912], ["Ge", 0.7514, 0.2467, 0.0904], ["Si", 0.5005, 0.4983, 0.0906], ["Ge", 0.7534, 0.7499, 0.0908], ["Si", 0.1216, 0.3709, 0.043], ["Ge", 0.3846, 0.1311, 0.0409], ["Si", 0.1267, 0.8718, 0.0485], ["Ge", 0.3754, 0.6244, 0.0442], ["Si", 0.6224, 0.371, 0.0472], ["Ge", 0.8807, 0.127, 0.0411], ["Si", 0.6244, 0.8814, 0.0497], ["Ge", 0.8892, 0.6333, 0.042], ["Si", 0.027, 0.2297, 0.9954], ["Ge", 0.2333, 0.0096, 0.002], ["Si", 0.0379, 0.7421, 0.998], ["Ge", 0.2286, 0.518, 0.9976], ["Si", 0.5318, 0.2379, 0.9967], ["Ge", 0.7296, 0.0136, 0.9988], ["Si", 0.5288, 0.7326, 0.0085], ["Ge", 0.7358, 0.5136, 0.0058], ["Hf", 0.1001, 0.6873, 0.6743], ["Hf", 0.9409, 0.26, 0.7597], ["Al", 0.6151, 0.6084, 0.8741], ["O", 0.6446, 0.0993, 0.7238], ["Hf", 0.3204, 0.4888, 0.6312], ["O", 0.4018, 0.1684, 0.6704], ["O", 0.4222, 0.7468, 0.7248], ["O", 0.9162, 0.6844, 0.7621], ["O", 0.1997, 0.3651, 0.6625], ["O", 0.626, 0.1343, 0.9816], ["N", 0.0752, 0.0182, 0.883], ["O", 0.3476, 0.9546, 0.5854], ["Hf", 0.6143, 0.5085, 0.7069], ["Al", 0.8521, 0.2069, 0.8476], ["Hf", 0.7446, 0.0318, 0.7713], ["Al", 0.854, 0.6542, 0.8872], ["Hf", 0.5369, 0.2334, 0.7148], ["O", 0.7757, 0.7511, 0.6047], ["O", 0.6259, 0.6888, 0.6853], ["O", 0.1631, 0.3288, 0.7564], ["Hf", 0.0811, 0.0522, 0.8178], ["O", 0.9632, 0.5386, 0.9034], ["Hf", 0.6575, 0.8643, 0.5727], ["O", 0.998, 0.2198, 0.8225], ["Hf", 0.3973, 0.8264, 0.9022], ["O", 0.3456, 0.9785, 0.8689], ["O", 0.2329, 0.1434, 0.816], ["O", 0.6331, 0.6198, 0.4721], ["Hf", 0.2857, 0.8844, 0.7377], ["O", 0.1152, 0.8501, 0.7036], ["O", 0.276, 0.9453, 0.9489], ["O", 0.5913, 0.4633, 0.8567], ["O", 0.1039, 0.7511, 0.6114], ["O", 0.6325, 0.0936, 0.4689], ["Al", 0.1789, 0.7526, 0.8233], ["Hf", 0.9608, 0.8674, 0.6101], ["O", 0.9443, 0.9872, 0.4852], ["O", 0.1363, 0.1201, 0.4673], ["O", 0.836, 0.9689, 0.5707], ["O", 0.5031, 0.7985, 0.9602], ["O", 0.7713, 0.4634, 0.9536], ["O", 0.9235, 0.7883, 0.8742], ["O", 0.4125, 0.2646, 0.8485], ["Hf", 0.7401, 0.8302, 0.6731], ["O", 0.3982, 0.9836, 0.7702], ["O", 0.1396, 0.8905, 0.7988], ["O", 0.957, 0.5388, 0.5658], ["O", 0.4801, 0.5965, 0.624], ["O", 0.7796, 0.2186, 0.7937], ["Hf", 0.1013, 0.6478, 0.552], ["O", 0.1139, 0.1136, 0.9837], ["O", 0.758, 0.4991, 0.6662], ["O", 0.0029, 0.8292, 0.9585], ["O", 0.244, 0.7578, 0.5159], ["Al", 0.4095, 0.344, 0.5299], ["Hf", 0.4639, 0.7493, 0.6622], ["O", 0.7112, 0.6887, 0.9136], ["N", 0.7689, 0.9314, 0.9496], ["O", 0.6158, 0.3594, 0.753], ["O", 0.8582, 0.9723, 0.662], ["O", 0.2849, 0.7341, 0.7823], ["N", 0.6621, 0.5819, 0.7661], ["O", 0.6077, 0.3316, 0.6669], ["O", 0.7497, 0.8211, 0.5066], ["O", 0.4742, 0.3102, 0.9558], ["Hf", 0.0055, 0.5402, 0.7712], ["O", 0.4836, 0.477, 0.505], ["N", 0.7176, 0.4735, 0.5802], ["O", 0.0449, 0.0201, 0.6229], ["O", 0.725, 0.885, 0.8181], ["O", 0.3545, 0.4873, 0.7889], ["Hf", 0.3862, 0.8527, 0.536], ["Hf", 0.8715, 0.3721, 0.5475], ["O", 0.9139, 0.7395, 0.6631], ["O", 0.7348, 0.2164, 0.5988], ["O", 0.9615, 0.4142, 0.7225], ["Hf", 0.4117, 0.0872, 0.8204], ["O", 0.3638, 0.9116, 0.6729], ["Hf", 0.8585, 0.5831, 0.6217], ["O", 0.096, 0.6112, 0.8274], ["N", 0.1011, 0.6009, 0.4826], ["O", 0.2629, 0.48, 0.9408], ["N", 0.934, 0.0572, 0.7598], ["Al", 0.6731, 0.9854, 0.8588], ["O", 0.4836, 0.6926, 0.8771], ["O", 0.0173, 0.5344, 0.6523], ["O", 0.1933, 0.0604, 0.7226], ["O", 0.4218, 0.4186, 0.5813], ["O", 0.5959, 0.0775, 0.8214], ["O", 0.8938, 0.349, 0.6289], ["O", 0.6244, 0.6294, 0.9952], ["Hf", 0.1472, 0.564, 0.8912], ["O", 0.8159, 0.0595, 0.8677], ["O", 0.1262, 0.636, 0.9759], ["Al", 0.2243, 0.0441, 0.9053], ["Hf", 0.0194, 0.0225, 0.7002], ["O", 0.9726, 0.2308, 0.563], ["Al", 0.8828, 0.3969, 0.9228], ["O", 0.4313, 0.4869, 0.6995], ["Al", 0.0201, 0.3763, 0.6695], ["O", 0.282, 0.6496, 0.6659], ["O", 0.234, 0.7294, 0.8801], ["Hf", 0.9156, 0.156, 0.6161], ["N", 0.0073, 0.2041, 0.6844], ["Al", 0.8837, 0.8952, 0.5219], ["Hf", 0.2835, 0.3369, 0.8056], ["O", 0.4431, 0.9453, 0.4863], ["Hf", 0.4498, 0.0194, 0.6312], ["O", 0.2687, 0.1895, 0.9189], ["Al", 0.6522, 0.8266, 0.9335], ["O", 0.9237, 0.4205, 0.4875], ["O", 0.1439, 0.5871, 0.7308], ["O", 0.9845, 0.7977, 0.5463], ["O", 0.8169, 0.3292, 0.8783], ["O", 0.7527, 0.2482, 0.5137], ["Hf", 0.5523, 0.5543, 0.5661], ["O", 0.5111, 0.2335, 0.5351], ["O", 0.5861, 0.0297, 0.5703], ["Hf", 0.7006, 0.4353, 0.8063], ["N", 0.5253, 0.745, 0.5534], ["O", 0.3828, 0.2399, 0.7543], ["O", 0.2211, 0.4168, 0.8641], ["Hf", 0.9317, 0.9296, 0.9104], ["Al", 0.7244, 0.363, 0.6293], ["Hf", 0.325, 0.5951, 0.7402], ["O", 0.8876, 0.4247, 0.7977], ["O", 0.741, 0.8661, 0.7369], ["O", 0.2192, 0.55, 0.5845], ["Hf", 0.7564, 0.7278, 0.7831], ["N", 0.5865, 0.8887, 0.6393], ["O", 0.7626, 0.6161, 0.8412], ["O", 0.5712, 0.9115, 0.8931], ["Hf", 0.355, 0.3298, 0.9072], ["Hf", 0.2418, 0.2275, 0.7072], ["O", 0.9785, 0.3008, 0.9529], ["O", 0.2795, 0.3127, 0.5014], ["Al", 0.6427, 0.1726, 0.5518]]}, "definitions": "The barrier for holes is the channel's valence edge less the insulator's, and that for electrons is the insulator's conduction edge less the channel's. By our own rule, the glass's valence edge passes over one filled level for every 20 anions, which in oxides usually puts it 0.2 to 0.7 eV under the highest, and with nitrogen can put it further. Its conduction edge passes over up to as many empty levels that are spread over fewer than ten atoms.", "run_times": ["r²SCAN and HSE06 on the channel's crystal in our DFT code (8 atoms): 40 s on 16 vCPUs (AMD EPYC).", "melt, quench and vibrations of the glass with PET-MAD, 6 runs (110 atoms): 923 to 3,833 s each on 4 vCPUs (AMD EPYC, Intel Xeon).", "r²SCAN relaxation of the glass in our DFT code, 6 runs (110 atoms): 188 to 719 s each on 16 vCPUs (AMD EPYC, Intel Xeon).", "levels of the glass in our DFT code, once with HSE06 and twice with dielectric-dependent PBE0, 6 runs (110 atoms): 466 to 1,047 s each on 16 vCPUs (AMD EPYC, Intel Xeon).", "melt and quench of the insulator on the channel with PET-MAD, 10 runs (225 atoms): 589 to 947 s each on 16 vCPUs (AMD EPYC, Intel Xeon).", "r²SCAN relaxation of the stack in our DFT code, 10 runs (225 atoms): 193 to 536 s each on 16 vCPUs (AMD EPYC, Intel Xeon)."]}